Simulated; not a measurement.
{"material": "Mo(110) on HfSiO₄(101) (zircon structure)", "family": "metal films on oxides and halides", "design": {"metal": "Mo(110)", "substrate": "HfSiO4(101)"}, "interface": "Mo(110) on HfSiO₄(101) (zircon structure)", "metal_structure": "bcc", "model": "A clean film on a clean face, at 0 K. It is strained to a common cell with at least six of its atoms to a layer, and never to a smaller one or a multiple of that, even where the two lattices match, so it usually meets the face at many different sites. The work of adhesion is the work to part them, or twice the metal's surface energy if that is less. The contact angle follows from it by the Young–Dupré equation.", "method": "r²SCAN+rVV10 with PAW at 450 eV, in the DFT code. The learned potential PET-MAD searched for the face's reconstruction and the film's placing, and DFT relaxed the lowest that it found, with the ceramic's lower half held and the film's outer layers rigid. There is no dipole correction. Each material's crystal and surface energy, and an insulator's band edges, were calculated once beforehand, and aren't among this design's timed runs.", "check_against_measurements": {"summary": "The work of adhesion was compared with published wetting, mostly read at second hand (Harding 1970, Ogino 1973, Li 1992, Gladkikh 2015, and others). Nearly all is of liquid drops, whose works were divided by 0.78, the median ratio of the liquids' measured tensions to the calculated surface energies. On 46 pairs, changes were 0.73 J/m² off, against 0.84 for predicting none, but changes of substrate alone were no better than predicting none, and Fe, Co and Ni on silica came out about 1 J/m² too low. So the least change is supported only for a change of metal. A single contact angle, fitted to all pairs, does better, at 0.60. Pairs that reacted in the laboratory were left out, though some are allowed here, such as Ti on MgO. The angle was not scored, and the height and the barrier are unchecked. Three pairs that were found later, on Y₂O₃ and BaTiO₃, were missed by 0.4 to 0.6 J/m², and leave those figures nearly as they are. Only 16 of the listed crystals were compared, so the rest are unchecked, as are films of Sb, Bi and compounds.", "properties": {"work of adhesion": {"bar": "missed, with an error in a change of 0.73 J/m² where at most 0.45 was allowed, and 73% of signs right where 80% were needed", "least_change_taken_as_resolved": "0.8 J/m²"}}, "failed": {"a work of adhesion's change between two substrates": "an error in a change of 0.68 J/m², against a bar of 0.45 and 0.60 for predicting no change"}}, "work_of_adhesion_J_per_m2": 1.73, "work_to_part_J_per_m2": 1.73, "work_to_part_before_sides_relax_J_per_m2": 2.22, "work_to_part_by_PET_MAD_J_per_m2": 1.29, "given_back_as_sides_relax_J_per_m2": {"film": 0.15, "ceramic": 0.35}, "contact_angle_degrees": 119, "metal_surface_energy_J_per_m2": 3.37, "ceramic_surface_energy_mean_of_both_faces_J_per_m2": 2.01, "first_layer_above_highest_ceramic_atom_angstrom": 2.11, "first_layer_to_nearest_ceramic_atom": {"Mo–Hf": {"least_angstrom": 2.7, "mean_angstrom": 3.07, "film_atoms": 12, "film_atoms_near_the_least": 7, "near_means_within_angstrom": 0.35}, "Mo–O": {"least_angstrom": 2.21, "mean_angstrom": 2.5, "film_atoms": 12, "film_atoms_near_the_least": 9, "near_means_within_angstrom": 0.35}, "Mo–Si": {"least_angstrom": 3.17, "mean_angstrom": 3.63, "film_atoms": 12, "film_atoms_near_the_least": 6, "near_means_within_angstrom": 0.35}}, "in_the_top_angstrom_of_a_cell_of_the_bare_face": "4 O, 1 Hf and 1 Si", "area_angstrom2": 87.4, "film_principal_strains": [0.0445, -0.0023], "angle_as_laid_between_film_shortest_in_plane_bond_and_face_shortest_repeat_degrees": 0.0, "k_mesh": [5, 2, 1], "electron_barrier_with_HSE06_edges_eV": 2.86, "ceramic_HSE06_gap_on_its_mesh_eV": 7.3, "barrier_range_over_the_middle_atoms_eV": 1.03, "barrier_definition": "The bulk's HSE06 conduction edge, lined up on the electrostatic potential at the slab's middle atoms, less the slab's r²SCAN+rVV10 Fermi level. The range is the span of those atoms' line-ups. That span is between single sites of a thin, relaxed slab, and isn't the mean's error. In 173 test designs the innermost atoms alone moved the mean by at most about 0.25 eV.", "bulk_HSE06_and_r2SCAN_edges_seconds_on_16_CPUs": 36, "structure_relaxed_by_PET_MAD": {"cell_angstrom": [[5.518, 0.0, 0.0], [0.684, 15.834, 0.0], [0.0, 0.0, 27.071]], "elements": ["Hf", "Hf", "Hf", "O", "O", "O", "O", "O", "O", "O", "O", "O", "O", "O", "O", "Si", "Si", "Si", "Si", "Si", "Si", "O", "O", "O", "O", "O", "O", "O", "O", "O", "O", "O", "O", "Hf", "Hf", "Hf", "Hf", "Hf", "Hf", "O", "O", "O", "O", "O", "O", "O", "O", "O", "O", "O", "O", "Si", "Si", "Si", "Si", "Si", "Si", "O", "O", "O", "O", "O", "O", "O", "O", "O", "O", "O", "O", "Hf", "Hf", "Hf", "Mo", "Mo", "Mo", "Mo", "Mo", "Mo", "Mo", "Mo", "Mo", "Mo", "Mo", "Mo", "Mo", "Mo", "Mo", "Mo", "Mo", "Mo", "Mo", "Mo", "Mo", "Mo", "Mo", "Mo", "Mo", "Mo", "Mo", "Mo", "Mo", "Mo", "Mo", "Mo", "Mo", "Mo", "Mo", "Mo", "Mo", "Mo", "Mo", "Mo", "Mo", "Mo", "Mo", "Mo", "Mo", "Mo", "Mo", "Mo"], "positions_angstrom": [[0.787, 1.461, 5.626], [4.694, 6.739, 5.626], [3.083, 12.017, 5.626], [1.772, 3.197, 5.501], [5.679, 8.475, 5.501], [4.068, 13.753, 5.501], [3.321, 5.29, 5.5], [1.71, 10.568, 5.5], [4.933, 0.012, 5.5], [4.683, 2.662, 5.895], [3.071, 7.94, 5.895], [1.46, 13.218, 5.895], [2.343, 0.309, 6.289], [0.731, 5.587, 6.289], [4.638, 10.865, 6.289], [2.073, 4.594, 6.246], [0.462, 9.872, 6.246], [4.368, 15.15, 6.246], [4.738, 2.62, 7.476], [3.127, 7.898, 7.476], [1.516, 13.176, 7.476], [0.556, 1.631, 7.64], [4.463, 6.909, 7.64], [2.851, 12.187, 7.64], [2.191, 4.507, 7.919], [0.579, 9.785, 7.919], [4.486, 15.063, 7.919], [3.47, 2.039, 8.279], [1.858, 7.317, 8.279], [5.765, 12.595, 8.279], [4.924, 4.003, 8.279], [3.313, 9.281, 8.279], [1.701, 14.559, 8.279], [2.064, 0.515, 8.593], [0.452, 5.793, 8.593], [4.359, 11.071, 8.593], [3.164, 3.8, 9.631], [1.534, 9.073, 9.578], [5.454, 14.355, 9.634], [0.331, 0.299, 9.995], [4.202, 5.607, 9.986], [2.631, 10.793, 10.056], [1.809, 2.256, 10.069], [5.675, 7.579, 10.05], [4.075, 12.766, 10.103], [1.382, 5.1, 10.396], [5.418, 10.306, 10.432], [3.711, 15.621, 10.333], [4.726, 2.683, 10.628], [3.008, 7.965, 10.645], [1.46, 13.218, 10.62], [0.5, 1.677, 10.819], [4.357, 7.0, 10.798], [2.734, 12.209, 10.845], [1.582, 4.976, 12.024], [5.374, 10.336, 12.09], [3.898, 15.554, 11.963], [2.929, 4.052, 11.903], [1.138, 9.414, 12.512], [5.28, 14.699, 11.873], [0.524, 1.56, 12.434], [4.451, 6.912, 12.395], [2.627, 12.056, 12.454], [0.45, 4.24, 12.954], [4.086, 9.651, 12.796], [2.78, 14.748, 12.8], [3.327, 1.136, 12.747], [1.803, 6.335, 12.911], [5.39, 11.825, 12.752], [4.401, 2.863, 12.691], [2.725, 8.167, 12.722], [1.138, 13.473, 12.716], [5.482, 6.755, 14.901], [8.361, 6.631, 15.06], [6.693, 9.376, 15.003], [3.93, 9.442, 15.018], [7.781, 11.972, 15.0], [4.977, 12.004, 14.923], [5.848, 14.623, 15.179], [8.622, 14.616, 14.95], [6.852, 17.218, 14.93], [4.138, 17.16, 14.991], [7.974, 19.844, 15.032], [5.185, 19.947, 15.162], [6.449, 5.387, 17.089], [3.68, 5.388, 17.172], [7.497, 8.029, 17.086], [4.741, 8.009, 17.074], [8.563, 10.679, 17.122], [5.801, 10.67, 17.092], [6.804, 13.279, 17.128], [4.015, 13.287, 17.146], [7.801, 15.944, 17.107], [5.012, 15.932, 17.163], [8.805, 18.555, 17.102], [6.051, 18.528, 17.11], [5.578, 6.694, 19.348], [8.338, 6.694, 19.348], [6.612, 9.333, 19.348], [3.853, 9.333, 19.348], [7.646, 11.972, 19.348], [4.887, 11.972, 19.348], [5.92, 14.611, 19.348], [8.68, 14.611, 19.348], [6.954, 17.25, 19.348], [4.195, 17.25, 19.348], [7.988, 19.889, 19.348], [5.229, 19.889, 19.348], [6.441, 5.374, 21.57], [3.682, 5.374, 21.57], [7.475, 8.013, 21.57], [4.716, 8.013, 21.57], [8.509, 10.652, 21.57], [5.75, 10.652, 21.57], [6.783, 13.291, 21.57], [4.024, 13.291, 21.57], [7.817, 15.93, 21.57], [5.058, 15.93, 21.57], [8.851, 18.569, 21.57], [6.091, 18.569, 21.57]]}, "structure_relaxed_by_DFT": {"cell_angstrom": [[5.518, 0.0, 0.0], [0.684, 15.834, 0.0], [0.0, 0.0, 27.071]], "elements": ["Hf", "Hf", "Hf", "O", "O", "O", "O", "O", "O", "O", "O", "O", "O", "O", "O", "Si", "Si", "Si", "Si", "Si", "Si", "O", "O", "O", "O", "O", "O", "O", "O", "O", "O", "O", "O", "Hf", "Hf", "Hf", "Hf", "Hf", "Hf", "O", "O", "O", "O", "O", "O", "O", "O", "O", "O", "O", "O", "Si", "Si", "Si", "Si", "Si", "Si", "O", "O", "O", "O", "O", "O", "O", "O", "O", "O", "O", "O", "Hf", "Hf", "Hf", "Mo", "Mo", "Mo", "Mo", "Mo", "Mo", "Mo", "Mo", "Mo", "Mo", "Mo", "Mo", "Mo", "Mo", "Mo", "Mo", "Mo", "Mo", "Mo", "Mo", "Mo", "Mo", "Mo", "Mo", "Mo", "Mo", "Mo", "Mo", "Mo", "Mo", "Mo", "Mo", "Mo", "Mo", "Mo", "Mo", "Mo", "Mo", "Mo", "Mo", "Mo", "Mo", "Mo", "Mo", "Mo", "Mo", "Mo", "Mo"], "positions_angstrom": [[0.787, 1.461, 5.626], [4.694, 6.739, 5.626], [3.083, 12.017, 5.626], [1.772, 3.197, 5.501], [5.679, 8.475, 5.501], [4.068, 13.753, 5.501], [3.321, 5.29, 5.5], [1.71, 10.568, 5.5], [4.933, 0.012, 5.5], [4.683, 2.662, 5.895], [3.071, 7.94, 5.895], [1.46, 13.218, 5.895], [2.343, 0.309, 6.289], [0.731, 5.587, 6.289], [4.638, 10.865, 6.289], [2.073, 4.594, 6.246], [0.462, 9.872, 6.246], [4.368, 15.15, 6.246], [4.738, 2.62, 7.476], [3.127, 7.898, 7.476], [1.516, 13.176, 7.476], [0.556, 1.631, 7.64], [4.463, 6.909, 7.64], [2.851, 12.187, 7.64], [2.191, 4.507, 7.919], [0.579, 9.785, 7.919], [4.486, 15.063, 7.919], [3.47, 2.039, 8.279], [1.858, 7.317, 8.279], [5.765, 12.595, 8.279], [4.924, 4.003, 8.279], [3.313, 9.281, 8.279], [1.701, 14.559, 8.279], [2.064, 0.515, 8.593], [0.452, 5.793, 8.593], [4.359, 11.071, 8.593], [3.181, 3.789, 9.64], [1.543, 9.07, 9.599], [5.465, 14.344, 9.65], [0.341, 0.299, 9.982], [4.216, 5.612, 9.976], [2.633, 10.796, 10.06], [1.811, 2.247, 10.062], [5.68, 7.577, 10.03], [4.071, 12.757, 10.11], [1.395, 5.093, 10.336], [5.414, 10.306, 10.395], [3.714, 15.63, 10.297], [4.74, 2.671, 10.611], [3.022, 7.959, 10.63], [1.464, 13.214, 10.608], [0.506, 1.668, 10.828], [4.372, 7.001, 10.804], [2.728, 12.208, 10.873], [1.613, 4.963, 11.958], [5.368, 10.339, 12.056], [3.91, 15.56, 11.926], [2.958, 4.044, 11.818], [1.135, 9.414, 12.456], [5.291, 14.71, 11.813], [0.527, 1.546, 12.447], [4.5, 6.924, 12.396], [2.586, 12.04, 12.487], [0.485, 4.215, 12.854], [4.074, 9.645, 12.727], [2.803, 14.72, 12.725], [3.346, 1.146, 12.694], [1.848, 6.32, 12.805], [5.378, 11.832, 12.698], [4.406, 2.887, 12.696], [2.717, 8.163, 12.727], [1.112, 13.505, 12.736], [5.429, 6.726, 14.859], [8.298, 6.639, 15.039], [6.648, 9.353, 14.958], [3.925, 9.433, 14.978], [7.781, 11.96, 14.918], [4.972, 11.987, 14.891], [5.844, 14.629, 15.136], [8.608, 14.594, 14.91], [6.864, 17.192, 14.868], [4.071, 17.129, 14.952], [7.911, 19.839, 14.982], [5.142, 19.921, 15.119], [6.402, 5.375, 17.069], [3.649, 5.366, 17.113], [7.454, 8.012, 17.06], [4.704, 7.996, 17.04], [8.529, 10.664, 17.078], [5.774, 10.666, 17.064], [6.771, 13.276, 17.096], [3.986, 13.27, 17.107], [7.776, 15.923, 17.093], [4.999, 15.93, 17.116], [8.775, 18.544, 17.064], [6.037, 18.523, 17.075], [5.553, 6.682, 19.275], [8.312, 6.682, 19.275], [6.587, 9.321, 19.275], [3.828, 9.321, 19.275], [7.621, 11.96, 19.275], [4.861, 11.96, 19.275], [5.895, 14.599, 19.275], [8.654, 14.599, 19.275], [6.929, 17.238, 19.275], [4.17, 17.238, 19.275], [7.963, 19.877, 19.275], [5.203, 19.877, 19.275], [6.416, 5.363, 21.498], [3.657, 5.363, 21.498], [7.45, 8.002, 21.498], [4.69, 8.002, 21.498], [8.483, 10.641, 21.498], [5.724, 10.641, 21.498], [6.758, 13.28, 21.498], [3.999, 13.28, 21.498], [7.792, 15.919, 21.498], [5.032, 15.919, 21.498], [8.825, 18.558, 21.498], [6.066, 18.558, 21.498]]}, "run_times": ["search of a film's placings with PET-MAD (120 atoms): 79 s on 16 vCPUs (AMD EPYC).", "r²SCAN+rVV10 relaxation of a slab, 5 runs (48 to 120 atoms): 32 to 402 s each on 16 vCPUs (AMD EPYC, Intel Xeon).", "r²SCAN+rVV10 levels of a slab (120 atoms): 244 s on 16 vCPUs (AMD EPYC)."]}